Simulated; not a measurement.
{"formula": "Mn2Pt9Cu", "space_group": "P4/mmm", "property": "magnetic moments under pressure", "method": {"name": "r²SCAN, from cells of slightly less and more volume with the shape and atoms relaxed, at 0 K", "program": "dft", "known_error": "In our tests of r²SCAN on three strongly magnetic metals, the net moment's fall with pressure was within 12% of the measured one in two of them, but three times too small in YFe₂, and in 29 crystals whose d ln m/d ln V was 1 or more, another meta-GGA found no magnetic order in half, and typically differed by a factor of two in the rest."}, "notes": ["The values leave out spin–orbit coupling.", "The remaining notes are on the crystal's structure and ground state.", "r²SCAN can give a metal moments that are too large, or that the real one lacks, and can choose the wrong order."], "values": {"log_moment_slope_with_log_volume": 0.49, "hydrostatic_bulk_modulus_GPa": 232}, "structure": {"cell": {"a": 3.898, "c": 11.668}, "sites": [["Mn", "2g", 0, 0, 0.331], ["Pt", "1c", 0.5, 0.5, 0], ["Pt", "2e", 0, 0.5, 0.5], ["Pt", "2h", 0.5, 0.5, 0.3323], ["Pt", "4i", 0, 0.5, 0.1645], ["Cu", "1a", 0, 0, 0]], "relaxed_in": "r²SCAN", "starting_structure": "a calculated one from the Alexandria database"}, "ground_state": {"method": "r²SCAN", "program": "dft", "energy_above_hull_meV_per_atom": 3, "magnetic_order": "antiferromagnetic"}, "notes_on_the_results": {"notes": ["With 2% less and more volume (steps of 0.02 in ln V), and the shape and atoms relaxed, in the same magnetic order, the pressure changes by +4.89 and −4.39 GPa, which is a bulk modulus of 232 GPa. Each 1% of volume changes a by 0.34% and c by 0.33%.", "The integral of the spin density's size, which is 0.86 μB per atom, changes by −0.97% when squeezed and by +0.99% when stretched, so d ln m/d ln V is 0.49."]}, "run_times": {"this_property": ["r²SCAN relaxation in a fixed cell, 7 runs (24 atoms, 324 k-points, spin-polarised): from 51 s (1 step) to 2.6 min (4 steps) on 16 vCPUs, summing to 13 min."]}}